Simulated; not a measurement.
{"formula": "Cu3PS4", "space_group": "Pmn2_1", "property": "the gap and the moments in a hybrid functional", "method": {"name": "a hybrid functional, starting from the crystal as relaxed in r²SCAN", "program": "dft", "settings": {"hybrid": "PBE0"}, "run_in": "PBE0", "as_run": ["The DFT code calculated the crystal as relaxed in r²SCAN, with no atom moved, in PBE0, which has 25% exact exchange at every range, with the rest of exchange and correlation from PBE."], "in_general": "Bands and any moments are made self-consistent in the hybrid from the ground state's magnetic order, with atoms held and without spin–orbit coupling. The less a crystal screens, the more exact exchange it needs. In our tests against 125 nonmagnetic solids' measured gaps, HSE06 was mostly nearer where PBE0 gave under 5 eV, which averaged 0.5 too wide. PBE0 was nearer above. Beyond 6.5 eV both fell short. The DFT code gives the levels and the moments, and our own scripts find the band edges among them."}, "notes": ["The DFT code calculated the crystal as relaxed in r²SCAN, with no atom moved, in PBE0, which has 25% exact exchange at every range, with the rest of exchange and correlation from PBE."], "structure": {"cell": {"a": 7.22, "b": 6.291, "c": 6.038}, "sites": [["Cu", "2a", 0, 0.1514, 0], ["Cu", "4b", 0.2471, 0.3248, 0.4924], ["P", "2a", 0, 0.8256, 0.5027], ["S", "2a", 0, 0.1355, 0.6231], ["S", "2a", 0, 0.8213, 0.158], ["S", "4b", 0.2372, 0.668, 0.6183]], "relaxed_in": "r²SCAN", "starting_structure": "a measured one from the Crystallography Open Database"}, "values": {"band_gap_by_PBE0_in_eV": 2.95}, "notes_on_the_results": {"notes": ["Band gap (PBE0): 2.95 eV, indirect, from Γ to a point near k = (0, 0, 0.4). The least direct gap is 3.04 eV, at Γ. r²SCAN's own gap is 1.39 eV, from the zone-boundary point k = (0, 0.5, 0) to a point near k = (0, 0, 0.4), and its least direct gap is 1.45 eV. Here k is in the reciprocal axes of the conventional cell."]}, "run_times": {"this_calculation": ["PBE0 single point with band energies (16 atoms, 54 k-points, bands at 6 k-points): 39 s on 16 vCPUs (AMD EPYC)."]}}